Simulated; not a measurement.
{"formula": "Zr2FeRu5B2", "space_group": "P4/mbm", "property": "altermagnetism and spin splitting", "method": {"name": "r²SCAN", "program": "dft", "known_error": "Its classing of a given order agreed with a second analysis for all 137 antiferromagnets in our tests, and r²SCAN overstated the largest splitting by 40% in the one metal that we set against photoemission (Yang et al., arXiv:2405.12575)."}, "notes": ["The remaining notes are on the crystal's structure and ground state.", "r²SCAN can give a metal moments that are too large, or that the real one lacks, and can choose the wrong order."], "values": {"is_altermagnet": true, "largest_spin_moment_within_a_sphere_μB": 3.12, "wave_type": "g", "mean_splitting_in_the_top_1_eV_of_filled_states_eV": 0.015, "mean_splitting_in_the_bottom_1_eV_of_empty_states_eV": 0.023, "largest_splitting_in_those_filled_states_eV": 0.175, "largest_spin_polarisation_of_a_current_percent": 0, "is_clearly_below_other_sorts_of_order": true, "best_other_order_less_best_altermagnet_meV_per_magnetic_atom": 19}, "structure": {"cell": {"a": 9.285, "c": 3.065}, "sites": [["Zr", "4g", 0.1756, 0.6756, 0], ["Fe", "2a", 0, 0, 0], ["Ru", "2c", 0, 0.5, 0.5], ["Ru", "8j", 0.0706, 0.214, 0.5], ["B", "4g", 0.3757, 0.8757, 0]], "relaxed_in": "r²SCAN", "starting_structure": "a calculated one from the Materials Project"}, "ground_state": {"method": "r²SCAN", "program": "dft", "energy_above_hull_meV_per_atom": 0, "magnetic_order": "antiferromagnetic"}, "notes_on_the_results": {"notes": ["In the calculated order, spins are parallel out to 6.13 Å, and opposed in all of the Fe–Fe pairs at 6.57 Å and in all at 7.25 Å. The real crystal's pattern can be another.", "It is an altermagnet, of g-wave type. No translation or inversion takes one spin's atoms to the other's, but a twofold rotation does. So the two spins' bands are split, with a sign that changes across four surfaces through Γ. Of the orders that were searched, the best that isn't an altermagnet lies 25 meV per Fe higher. That compares the best order of each sort on the structure and k-points of the search's rougher runs, and so leaves out what each gains by relaxing. The two oppose about the same shares of the near pairs of spins, so a list of orders by those shares may show them as one. An order that alternates from cell to cell is no altermagnet. For each of the 5 distinct ways to double the cell, the one that is most like this order was also run, with no atom moved from this order's own relaxed structure. The lowest of those, which alternates across the (110) planes, lies 19 meV per Fe higher. The energy that is given for the best other order counts the lowest of the doubled cells too.", "The splittings leave out spin–orbit coupling, and are between each band and the same band of the other spin at its k-point. A mean splitting is over a mesh of 251 k-points that is skewed to keep off the planes where symmetry allows no splitting. The largest splitting found in the top 1 eV of the filled states is 0.18 eV, between −0.95 and −0.77 eV from the Fermi level, at a point near k = (0.31, 0.1, 0.49). Bands are paired in order of energy, which understates a splitting where they cross. By its symmetry, a current is unpolarised in every direction. Here k is in the reciprocal axes of the conventional cell."]}, "run_times": {"this_property": ["r²SCAN single point with band energies (20 atoms, 324 k-points, bands at 125 k-points, spin-polarised): 97 s on 16 vCPUs (Intel Xeon).", "r²SCAN single point, 6 runs (spin-polarised): from 28 s to 1.7 min (both of those: 40 atoms, 96 k-points) on 16 vCPUs, summing to 6.1 min.", "Together these used 2.0 vCPU-hours."]}}